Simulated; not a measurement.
{"formula": "ScGe2TaO8", "space_group": "I-4m2", "property": "orbital make-up of the electronic states", "method": {"name": "r²SCAN, with Löwdin's projections of the states", "program": "our DFT code", "known_error": "In our tests on 61 crystals, our DFT code and VASP agreed within 0.05 eV on a centre and 1 point on a share nine times in ten, but another choice of orbitals often changes a share by 10 to 60% of itself, and typically moves a centre by 0.1 eV, or by 0.3 for an early metal's d and 0.7 for a metal's p."}, "notes": ["Our DFT code projects the states on free atoms' orbitals, made orthogonal by Löwdin's method, and our own script averages over energy, so counts and shares are approximate.", "A shell's centre is the mean energy of the middle 80% of its filled states, over all its element's atoms, and its marks are the means around their 10% and 90% points. Its count includes its share of the bonds, so a formally empty shell has one too.", "What a shell has below the lowest energy that is counted, as in the 2s bands of N, O and F, is left out, so its count can be short.", "Energies are from the valence-band top, and states are counted down to −12 eV, or −17 for Ge 4s. A shell may have gaps between its marks, so its centre is a mean and needn't be a level. Weight in a distant band can pull a mark far out, and the centre too.", "The shares of the highest filled and the lowest empty state are means over any states that are degenerate with them. Those within 0.3 eV can differ, since a flatter band nearby can outweigh that state.", "The rest of the states lies in shells that aren't named, such as most elements' outer s, or in no orbital, as between the atoms. Most metals' empty p shells aren't projected on, so their neighbours' counts and shares take in part of that weight.", "The d shell of Sc is wide enough to take in part of the neighbours' states, so its weight in the filled states can be too high.", "These states are calculated without spin–orbit coupling, which would split Ta 5d.", "The remaining notes are on the crystal's structure and ground state.", "In a wide-gap oxide of Ti, V, Nb, Ta, Mo or W, the gap in r²SCAN is typically 0 to 15% below the measured edge of absorption, by our tests."], "values": {"filled_shells": {"Sc 3d": {"electrons_per_atom": 1.1, "centre_eV": -2.53, "lower_mark_eV": -5.2, "upper_mark_eV": -0.7}, "Ge 4s": {"electrons_per_atom": 0.5, "centre_eV": -6.87, "lower_mark_eV": -7.9, "upper_mark_eV": -4.1}, "Ge 4p": {"electrons_per_atom": 0.9, "centre_eV": -3.91, "lower_mark_eV": -5.4, "upper_mark_eV": -1.7}, "Ta 5d": {"electrons_per_atom": 2.3, "centre_eV": -3.73, "lower_mark_eV": -6.0, "upper_mark_eV": -1.7}, "O 2p": {"electrons_per_atom": 5.0, "centre_eV": -2.32, "lower_mark_eV": -5.4, "upper_mark_eV": -0.5}}, "shares_within_0.3_eV_of_the_valence_band_top_percent": {"O 2p": 98, "Sc 3d": 1, "the rest": 1}, "shares_within_0.3_eV_of_the_conduction_band_bottom_percent": {"Ta 5d": 68, "O 2p": 16, "Ge 4p": 7, "Sc 3d": 3, "the rest": 5}, "shares_of_the_highest_filled_state_percent": {"O 2p": 99, "the rest": 1}, "shares_of_the_lowest_empty_state_percent": {"Ta 5d": 66, "O 2p": 14, "Ge 4p": 12, "Ge 4s": 2, "the rest": 7}}, "structure": {"cell": {"a": 6.572, "c": 6.209}, "sites": [["Sc", "2a", 0, 0, 0], ["Ge", "2b", 0, 0, 0.5], ["Ge", "2c", 0, 0.5, 0.25], ["Ta", "2d", 0, 0.5, 0.75], ["O", "8i", 0.1965, 0, 0.3125], ["O", "8i", 0.3163, 0, 0.9526]], "relaxed_in": "r²SCAN", "starting_structure": "a calculated one from the Alexandria database"}, "ground_state": {"method": "r²SCAN", "program": "our DFT code", "energy_above_hull_meV_per_atom": 76, "magnetic_order": "none"}, "run_times": {"this_property": ["Our DFT code, r²SCAN single point with density of states (12 atoms, 6×6×6 k-mesh, 12×12×12 k-mesh for the density of states): 15 s on 16 vCPUs (AMD EPYC)."]}}